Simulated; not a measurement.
{"formula": "HfTi4Ta3N8", "space_group": "R-3m", "property": "orbital make-up of the electronic states", "method": {"name": "r²SCAN, with Löwdin's projections of the states", "program": "our DFT code", "known_error": "In our tests on 61 crystals, our DFT code and VASP agreed within 0.05 eV on a centre and 1 point on a share nine times in ten, but another choice of orbitals often changes a share by 10 to 60% of itself, and typically moves a centre by 0.1 eV, or by 0.3 for an early metal's d and 0.7 for a metal's p."}, "notes": ["Our DFT code projects the states on free atoms' orbitals, made orthogonal by Löwdin's method, and our own script averages over energy, so counts and shares are approximate.", "A shell's centre is the mean energy of the middle 80% of its filled states, over all its element's atoms, and its marks are the means around their 10% and 90% points. Its count includes its share of the bonds, so a formally empty shell has one too.", "What a shell has below the lowest energy that is counted, as in the 2s bands of N, O and F, is left out, so its count can be short.", "Energies are from the Fermi level, and states are counted down to −12 eV. A shell may have gaps between its marks, so its centre is a mean and needn't be a level. Weight in a distant band can pull a mark far out, and the centre too.", "Densities of states are of both spins, and are converged to about 5%, except beside narrow peaks and in dips. Those at the Fermi level are averaged over about 0.1 eV, so beside a steep edge they take in its tail.", "The rest of the states lies in shells that aren't named, such as most elements' outer s, or in no orbital, as between the atoms. Most metals' empty p shells aren't projected on, so their neighbours' counts and shares take in part of that weight.", "These states are calculated without spin–orbit coupling, which would split Hf 5d and Ta 5d."], "structure": {"cell": {"a": 6.129, "c": 15.043}, "sites": [["Hf", "3a", 0, 0, 0], ["Ti", "3b", 0, 0, 0.5], ["Ti", "9d", 0.5, 0, 0.5], ["Ta", "9e", 0.5, 0, 0], ["N", "6c", 0, 0, 0.2473], ["N", "18h", 0.1655, 0.8345, 0.5803]], "relaxed_in": "r²SCAN", "starting_structure": "a calculated one from the Alexandria database"}, "values": {"filled_shells": {"Hf 5d": {"electrons_per_atom": 2.4, "centre_eV": -5.2, "lower_mark_eV": -8.1, "upper_mark_eV": -0.8}, "Ti 3d": {"electrons_per_atom": 2.5, "centre_eV": -3.94, "lower_mark_eV": -7.3, "upper_mark_eV": -0.3}, "Ta 5d": {"electrons_per_atom": 3.3, "centre_eV": -4.76, "lower_mark_eV": -8.0, "upper_mark_eV": -0.6}, "N 2p": {"electrons_per_atom": 4.2, "centre_eV": -6.16, "lower_mark_eV": -8.0, "upper_mark_eV": -3.8}}, "states_at_the_fermi_level_per_eV_per_atom": 0.44, "mean_states_per_eV_per_atom_in_ranges_from_the_fermi_level": {"−1.5 to 0 eV": 0.3, "−0.3 to 0 eV": 0.39, "0 to 0.3 eV": 0.44, "0 to 1.5 eV": 0.63}, "shares_at_the_fermi_level_percent": {"Ti 3d": 52, "Ta 5d": 26, "N 2p": 14, "Hf 5d": 4, "the rest": 3}, "states_at_the_fermi_level_per_eV_per_atom_of_its_element": {"Hf 5d": 0.31, "Ti 3d": 0.91, "Ta 5d": 0.61, "N 2p": 0.12}}, "ground_state": {"method": "r²SCAN", "program": "our DFT code", "energy_above_hull_meV_per_atom": 130, "magnetic_order": "none"}, "notes_on_the_results": {"notes": ["Within 1.5 eV of the Fermi level the density of states, per eV and atom and averaged over about 0.1 eV, is highest (1.12) at the upper end of that range. Within 1.5 eV of the Fermi level it is lowest (0.20) at −1.45 eV."]}, "run_times": {"this_property": ["Our DFT code, r²SCAN single point with density of states (16 atoms, 7×7×7 k-mesh, 13×13×13 k-mesh for the density of states): 28 s on 16 vCPUs (AMD EPYC)."]}}